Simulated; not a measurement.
{"formula": "BaWO4", "space_group": "I4_1/a", "property": "a first look at the mean thermal expansion and, from orthorhombic up, each axis's", "method": {"name": "quasi-harmonic phonons in a learned potential, starting from the crystal as relaxed in r²SCAN", "program": "the learned potential PET-MAD", "settings": {"potential": "PET-MAD"}, "run_in": "PET-MAD", "by_quantity": ["bulk modulus: PET-MAD, Reuss's bound at 300 K, on a structure that the potential relaxed and DFT didn't", "Grüneisen parameter: PET-MAD, quasi-harmonic to first order, on a structure that the potential relaxed and DFT didn't, at 300 K", "heat capacity: PET-MAD, quasi-harmonic to first order, at constant pressure, on a structure that the potential relaxed and DFT didn't, at 300 K", "linear thermal expansion: PET-MAD, quasi-harmonic to first order, on a structure that the potential relaxed and DFT didn't, at 300 K; a mean over directions", "mean linear thermal expansion: PET-MAD, quasi-harmonic to first order, on a structure that the potential relaxed and DFT didn't; a mean over directions"], "in_general": "The potential, not DFT, relaxes the crystal, whose phonons are calculated with it pulled and pushed. Grüneisen's relation gives the expansion, at the volume of 0 K. A potential's phonons can change erratically with strain. Which axis expands most is often wrong. The potential gives the forces and stresses. Our own scripts relax the crystal and take its compliance and force constants by finite differences, phonopy interpolates those, and the scripts sum over the modes.", "caveats": ["This first-order formula was chosen here over the full quasi-harmonic one because it matched measured expansions better, and this crystal may have been among those compared."]}, "caution": "Some of these results are doubtful; see the notes after them.", "structure": {"origin_choice": 2, "cell": {"a": 5.644, "c": 12.687}, "sites": [["Ba", "4a", 0, 0.25, 0.125], ["W", "4b", 0, 0.25, 0.625], ["O", "16f", 0.125, 0.0196, 0.7036]], "relaxed_in": "r²SCAN", "starting_structure": "a calculated one from the Materials Project"}, "values": {"mean_linear_thermal_expansion_at_300_K_by_a_learned_potential_in_10⁻⁶/K": 10.2, "mean_linear_thermal_expansion_from_300_to_1000_K_by_a_learned_potential_in_10⁻⁶/K": 11.0, "mean_Grüneisen_parameter_at_300_K_by_a_learned_potential": 0.95, "thermal_pressure_coefficient_at_300_K_by_a_learned_potential_in_MPa/K": 1.83, "Reuss_bulk_modulus_at_300_K_by_a_learned_potential_in_GPa": "58.5 (and 61.4 at 0 K without vibrations)", "heat_capacity_at_constant_pressure_at_300_K_by_a_learned_potential_in_J/(K·mol_of_atoms)": 19.8, "thermal_expansion_along_a_at_300_K_by_a_learned_potential_in_10⁻⁶/K": 6.4, "thermal_expansion_along_b_at_300_K_by_a_learned_potential_in_10⁻⁶/K": 6.4, "thermal_expansion_along_c_at_300_K_by_a_learned_potential_in_10⁻⁶/K": 17.7}, "notes_on_the_results": {"notes": ["Thermal expansion, quasi-harmonic to first order, in the learned potential PET-MAD, which learned r²SCAN. The potential itself relaxed the crystal, to 16.82 Å³ per atom, and every value here is for that structure, which DFT didn't relax. The phonons are on a dense mesh, with the crystal pulled and pushed a little. The axes are those of its cell in I4_1/a, with a = 5.64 and c = 12.68 Å. The values along them are very unsure: the length of our pulls alone can part two equivalent directions by 10 × 10⁻⁶/K, as it did when hcp Zr was treated as orthorhombic. It leaves out electrons, spins, defects, melting and other changes of phase, and any anharmonicity beyond the modes' shift with strain.", "At 300 K the mean linear coefficient is 10.2 × 10⁻⁶/K: 6.4 across c and 17.7 along c. The mean coefficient is 7.1 at 100 K, 9.3 at 200 K, 10.6 at 400 K, 10.8 at 500 K, 11.1 at 700 K and 11.3 at 1000 K, and averages 11.0 from 300 to 1000 K. The modes and the stiffness are kept as at 0 K, so a real crystal's coefficient usually rises further when hot.", "At 300 K the coefficient is the mean Grüneisen parameter, 0.95, times the heat capacity, 1.92 J/(K cm³), over three times the bulk modulus, 60.1 GPa by Reuss's bound, all at the volume that zero-point motion gives at 0 K. The first two multiply to the thermal pressure coefficient, by which the pressure rises at fixed volume: 1.83 MPa/K.", "The lowest third of the modes, at 83 cm⁻¹ on average and with 45% of their kinetic energy on Ba, have a Grüneisen parameter of 1.31, and add 5.9 × 10⁻⁶/K to the mean coefficient. For the middle third (234 cm⁻¹, 89% on O) those are 0.80 and 3.2, and for the highest (666 cm⁻¹, 93% on O) 0.49 and 1.1.", "If the cell were held, the thermal pressure would grow by 1.73 across c and 1.93 along c, in MPa/K. The compliances that turn that into strain, at the volume of 0 K, are S₁₁ + S₁₂ = 9.59, S₁₃ = −5.29 and S₃₃ = 18.6 per TPa.", "Zero-point motion changes the static crystal's volume by +0.52%, and warming to 300 K by a further +0.65%. That takes the bulk modulus from the static crystal's 61.4 GPa to 58.5. The heat capacity at 300 K is 19.6 J/(K·mol of atoms) at constant volume, and 19.8 at constant pressure."], "on_the_method": {"caveats": ["The phonons are on a dense mesh, with the crystal pulled and pushed a little. The axes are those of its cell in I4_1/a, with a = 5.64 and c = 12.68 Å. The values along them are very unsure: the length of our pulls alone can part two equivalent directions by 10 × 10⁻⁶/K, as it did when hcp Zr was treated as orthorhombic. It leaves out electrons, spins, defects, melting and other changes of phase, and any anharmonicity beyond the modes' shift with strain."]}}, "run_times": {"this_calculation": ["The learned potential PET-MAD, relaxation (12 atoms): 13 s on 4 vCPUs (AMD EPYC).", "The learned potential PET-MAD, relaxation, and quasi-harmonic phonons in supercells (12-atom unit cell): 98 s on 4 vCPUs (AMD EPYC).", "Together these used 7.4 vCPU-minutes."]}}